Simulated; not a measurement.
{"formula": "Cs3NaPt2(CN)8·3H2O", "space_group": "C2/c", "property": "surface energy and band edges", "of": {"face": "(1 1 0)", "terminations": ["N, with Na at 0.08 Å and CN at 0.60 Å beneath it as cut", "N, with CN at 0.60 Å beneath it as cut"]}, "method": {"name": "r²SCAN+rVV10 on a slab", "program": "dft"}, "notes": ["The cut isn't flat, but goes round some atoms.", "The slab's two sides differ, so its energy and stress are their means, and any pair of numbers is in the order of the terminations.", "The slab is bare and stoichiometric. A learned potential (PET-OMat) chose its cut.", "The values leave out spin–orbit coupling.", "The remaining notes are on the crystal's structure and ground state.", "In our tests on compounds of Rh, Ir, Pd, Pt or Au with oxygen or a halogen, the gap in r²SCAN+rVV10 was typically 30 to 50% narrower than HSE06's, which may itself be too wide.", "With spin–orbit coupling a gap in r²SCAN+rVV10 is usually too narrow, so it needn't be nearer the real one than the gap without."], "caution": "Some of these results are doubtful; see the notes after them.", "structure": {"cell": {"a": 17.391, "b": 6.99, "c": 18.188, "beta": 118.66}, "sites": [["Cs", "4e", 0, 0.6728, 0.25], ["Cs", "8f", 0.1118, 0.2657, 0.4826], ["Na", "4c", 0.25, 0.25, 0], ["Pt", "8f", 0.2348, 0.0181, 0.7427], ["C", "8f", 0.1096, 0.0297, 0.6574], ["C", "8f", 0.1414, 0.4786, 0.1696], ["C", "8f", 0.1973, 0.0171, 0.8295], ["C", "8f", 0.2264, 0.4858, 0.3431], ["O", "4e", 0, 0.2459, 0.25], ["O", "8f", 0.1157, 0.261, 0.9983], ["N", "8f", 0.0354, 0.0484, 0.6107], ["N", "8f", 0.069, 0.4729, 0.1164], ["N", "8f", 0.1734, 0.017, 0.8794], ["N", "8f", 0.2019, 0.4913, 0.3924], ["H", "8f", 0.0504, 0.1628, 0.2697], ["H", "8f", 0.0634, 0.191, 0.959], ["H", "8f", 0.103, 0.3016, 0.0423]], "relaxed_in": "r²SCAN+rVV10", "starting_structure": "a measured one from the Crystallography Open Database", "slab": {"atoms": 186, "thickness_A": 19.1, "surface_cell": {"a": 9.37, "b": 16.34, "gamma": 85.5}}}, "values": {"mean_surface_energy_J_per_m2": null, "ionisation_energy_eV": null, "electron_affinity_eV": null}, "ground_state": {"method": "r²SCAN+rVV10", "program": "dft", "energy_above_hull_meV_per_atom": 98, "magnetic_order": "none"}, "notes_on_the_results": {"notes": ["As cut, the slab seems to have an electric field inside, from a polar cut or from charge that passes between its sides, and it wasn't relaxed. Another termination of this face needn't have one. Such a field tilts a slab's levels, and makes its energy depend on its thickness. So its figures are unreliable, and none is given as a value.", "The cut breaks 7.9 Cs–N (3.18 to 3.54 Å), 2.6 Cs–C (3.54 to 3.60 Å), 1.3 Na–N (2.50 to 2.54 Å) and 0.7 Na–O (2.32 Å) bonds per nm², besides 2.6 Cs–O (3.69 Å) contacts and 1.3 H···N (1.86 Å) hydrogen bonds, for the two new faces together.", "The remaining notes are on the crystal's structure and ground state.", "Its volume ends 5% smaller than in the measured structure from which it began.", "The ground state's band edges weren't searched for again with spin–orbit coupling, so its gap with that may be too wide."], "on_the_method": {"known_error": "None applies, since it gives no value."}}, "run_times": {"this_property": ["The learned potential PET-OMat, first guess at the structure, which DFT may not use (62 atoms): 21 s on 4 vCPUs (AMD EPYC).", "The learned potential PET-OMat, screening and relaxations of candidate slabs, 6 runs: from 10 s (at most 128 atoms) to 29 min (at most 128 atoms, 10 faces) on 16 vCPUs, summing to 69 min.", "r²SCAN+rVV10 single point, 22 runs: from 13 s (62 atoms, 24 k-points) to 4.2 min (310 atoms, 4 k-points, cell with vacuum) on 16 vCPUs, summing to 39 min.", "r²SCAN+rVV10 relaxation in a fixed cell, 10 runs (cell with vacuum): from 49 s (124 atoms, 3 k-points, 9 steps) to 2.5 min (186 atoms, 2 k-points, 7 steps) on 16 vCPUs, summing to 15 min.", "r²SCAN+rVV10 single point with band energies, 5 runs: from 8 s (62 atoms, 15 k-points, bands at 1 k-point) to 12 min (310 atoms, 4 k-points, bands at 10 k-points, cell with vacuum) on 16 vCPUs, summing to 27 min.", "HSE06 single point with band energies (62 atoms, 9 k-points, bands at 1 k-point): 28 s on 32 vCPUs (Intel Xeon).", "HSE06 single point, 4 runs (cell with vacuum): from 2.1 min (124 atoms, 2 k-points) to 2.4 min (186 atoms, 1 k-point) on 16 vCPUs (AMD EPYC), summing to 9.1 min.", "Together these used 43 vCPU-hours.", "These runs were for 8 cuts of its faces together."]}}